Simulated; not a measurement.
{"formula": "AgZnCo2F8", "space_group": "Cmmm", "property": "altermagnetism and spin splitting", "method": {"name": "r²SCAN+U (U = 2.3 eV on Co)", "program": "dft", "known_error": "Its classing of a given order agreed with a second analysis for all 137 antiferromagnets in our tests, so it is as sure as the calculated order and structure."}, "notes": ["These values belong to the calculated collinear order, which may well not be the real one, and another order would have others.", "The remaining notes are on the crystal's structure and ground state.", "r²SCAN+U can choose the wrong magnetic order, or give one to a crystal that really has none."], "caution": "The crystal's structure or ground state is in some doubt; see the notes after the results.", "structure": {"cell": {"a": 6.71, "b": 6.651, "c": 6.611}, "sites": [["Ag", "2a", 0, 0, 0], ["Zn", "2d", 0, 0, 0.5], ["Co", "4l", 0, 0.5, 0.2594], ["F", "4i", 0, 0.3155, 0], ["F", "4j", 0, 0.3037, 0.5], ["F", "8o", 0.206, 0, 0.2743]], "relaxed_in": "r²SCAN+U (U = 2.3 eV on Co)", "starting_structure": "a calculated one from the Alexandria database"}, "values": {"is_altermagnet": false, "largest_spin_moment_within_a_sphere_μB": 2.64}, "ground_state": {"method": "r²SCAN+U", "program": "dft", "energy_above_hull_meV_per_atom": 30, "magnetic_order": "antiferromagnetic"}, "notes_on_the_results": {"notes": ["In the calculated order, spins are parallel out to 3.43 Å, and opposed in half of the Ag–Co pairs at 3.74 Å and in half at 3.77 Å. The real crystal's pattern can be another.", "It isn't an altermagnet, since a translation takes one spin's atoms to the other's, which makes the two spins' bands the same at every k-point. None of the orders that were searched is one.", "The remaining notes are on the crystal's structure and ground state.", "In its magnetic order, a distortion shifts atoms by up to 0.01 Å, which is averaged out in the structure that is given.", "The crystal has moments on Ag, which has no U, and in our tests on such compounds the gap in r²SCAN+U was typically a third of HSE06's."]}}